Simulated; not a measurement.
{"formula": "SrCoF6", "space_group": "C2/m", "property": "refractive index and optical absorption", "method": {"name": "r²SCAN+U by independent particles, moved to HSE06's gap, without excitons, local fields, phonons or spin–orbit coupling", "program": "dft", "known_error": "We have no test on magnets, and in our tests on 54 other crystals with direct gaps over 1.2 eV, it missed the refractive index measured below the gap by 3% on average."}, "notes": ["In a magnet one shift for all transitions is crude, and those within an ion's own shell, which colour many such crystals, are missing.", "The onsets share the error of HSE06's gap. In our tests on 44 magnetic insulators of 3d metals, HSE06 missed the measured gap, mostly an edge of absorption, by 0.7 eV on average, and was usually too wide.", "The remaining notes are on the crystal's structure and ground state.", "In our tests on five chlorides and bromides, the gap in r²SCAN with a U was up to 1.5 eV too narrow. We have tested no fluoride, whose gap may be several eV too narrow.", "r²SCAN+U can choose the wrong magnetic order, or give one to a crystal that really has none.", "With a U, an order of the d orbitals can distort a crystal far more than it really does."], "structure": {"cell": {"a": 6.077, "b": 7.145, "c": 4.614, "beta": 104.02}, "sites": [["Sr", "2a", 0, 0, 0], ["Co", "2d", 0, 0.5, 0.5], ["F", "4i", 0.2224, 0, 0.5705], ["F", "8j", 0.1037, 0.3272, 0.7767]], "relaxed_in": "r²SCAN+U (U = 2.3 eV on Co)", "starting_structure": "a calculated one, made by putting other elements into a structure from the Materials Project or the Crystallography Open Database and relaxing it with the learned potential PET-OMat"}, "values": {"refractive_index_at_long_wavelengths": 1.72, "electronic_permittivity": 2.97, "refractive_index_at_589_nm": 1.77, "refractive_index_at_589_nm_by_polarisation": {"at 37° from a": 1.73, "along b": 1.77, "at 51° from c": 1.81}, "birefringence_at_long_wavelengths": 0.069, "birefringence_at_589_nm": 0.077, "abbe_number": 22, "onset_of_direct_absorption_at_1_per_μm_eV": 3.79, "onset_above_band_gap_eV": 0.13, "onset_of_direct_absorption_at_10_per_μm_eV": 4.45, "direct_absorption_at_589_nm_per_μm": 0, "efficiency_of_an_ideal_solar_cell_0.5_μm_thick_by_direct_absorption_percent": 0.3}, "ground_state": {"method": "r²SCAN+U", "program": "dft", "energy_above_hull_meV_per_atom": 0, "magnetic_order": "antiferromagnetic"}, "notes_on_the_results": {"notes": ["Every transition is moved up by 1.60 eV, which makes the least direct gap 3.66 eV, as in HSE06. That is also its band gap.", "The transition across r²SCAN+U's least direct gap is forbidden or nearly so: its Kane energy 2|p|²/m is under 0.01 eV. No transition at that point up to 3.0 eV higher has a mean Kane energy of 1 eV.", "Some polarisation reaches 1 per μm at 3.73 eV, and at 4.20 eV all of them do, a spread of 0.47 eV. The first polarisation lies at 32° from b and the last at 30° from a, 86° apart.", "Up to 11 eV, the mean ε₂, smoothed, has peaks of 3.8 at 5.8 eV, 4.0 at 7.1 eV and 3.3 at 7.9 eV.", "The remaining notes are on the crystal's structure and ground state.", "The crystal's structure is within 0.1 Å of space group R-3m.", "The crystal's relaxation began in space group R-3m with 8 atoms in the primitive cell, and didn't keep that symmetry."]}, "run_times": {"this_property": ["HSE06 single point with band energies (16 atoms, 45 k-points, bands at 7 k-points, spin-polarised): 84 s on 16 vCPUs (Intel Xeon).", "r²SCAN+U single point with independent-particle optics, 2 runs (16 atoms, 216 k-points, spin-polarised): 98 s (1 k-point for the optics, 43 empty bands) and 18 min (65 empty bands) on 16 vCPUs (AMD EPYC).", "Together these used 5.5 vCPU-hours."]}}